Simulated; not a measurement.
{"formula": "Ba2NiF6", "space_group": "I4/mmm", "property": "infrared spectrum", "method": {"name": "r²SCAN+U (U = 2.4 eV on Ni), from the harmonic vibrations at Γ and the Born charges, with those charges from Berry phases, and with the electronic permittivity in HSE06", "program": "dft", "known_error": "In our tests of r²SCAN on 200 measured infrared and Raman lines of 41 crystals, half of the frequencies were within 1.6% and nine in ten within 7%, soft ones worst, but no intensity was compared with a measurement; none of those tests was on a magnet."}, "notes": ["In our tests HSE06's electronic permittivity was 5% below the measured one in MnO, and 7 to 25% below PBEsol+U's in four oxides.", "By symmetry, the optical modes are 2A1g + B1g + 3Eg, seen in Raman spectra alone; 4A2u + 5Eu, seen in infrared spectra alone; and B2u, seen in neither.", "Only a few kinds of bond are examined in naming a mode's motion, so it may also stretch others.", "The magnetic order has less symmetry than the atoms, and the modes are averaged over its domains, so any splitting that it causes is left out.", "The lines are at their harmonic, transverse frequencies. Stability away from Γ wasn't calculated. Intensities are areas, averaged over directions and for a mole of the formula as it's written. A relative one has the largest as 100, and is null where symmetry forbids the line. Brackets give the direction of the field that is absorbed. Only the main shares of the kinetic energy are given.", "The remaining notes are on the crystal's structure and ground state.", "A real form can lie above another if it is made at high pressure or temperature. DFT can also misrank two forms, as r²SCAN puts rutile above anatase, and hcp Co above bcc.", "In our tests on five chlorides and bromides, the gap in r²SCAN with a U was up to 1.5 eV too narrow. We have tested no fluoride, whose gap may be several eV too narrow.", "r²SCAN+U can choose the wrong magnetic order, or give one to a crystal that really has none."], "structure": {"cell": {"a": 4.075, "c": 16.151}, "sites": [["Ba", "4e", 0, 0, 0.3499], ["Ni", "2a", 0, 0, 0], ["F", "4c", 0, 0.5, 0], ["F", "4d", 0, 0.5, 0.25], ["F", "4e", 0, 0, 0.1201]], "relaxed_in": "r²SCAN+U (U = 2.4 eV on Ni)", "starting_structure": "a calculated one from the Materials Project"}, "values": {"infrared_active_lines": 9, "strongest_line_cm-1": 210, "its_intensity_km_per_mol": 758, "total_intensity_km_per_mol": 2014, "highest_polar_longitudinal_frequency_cm-1": 521, "lines": [{"frequency_cm-1": 78, "symmetry": "Eu (⊥ c)", "relative_intensity": 22, "raman_active": false, "kinetic_energy": "F 42%, Ni 31%, Ba 27%"}, {"frequency_cm-1": 80, "symmetry": "Eg", "relative_intensity": null, "raman_active": true, "kinetic_energy": "Ba 99%"}, {"frequency_cm-1": 83, "symmetry": "A2u (∥ c)", "relative_intensity": 19, "raman_active": false, "kinetic_energy": "F 45%, Ba 32%, Ni 23%"}, {"frequency_cm-1": 150, "symmetry": "A1g", "relative_intensity": null, "raman_active": true, "kinetic_energy": "Ba 99%"}, {"frequency_cm-1": 166, "symmetry": "Eu (⊥ c)", "relative_intensity": 12, "raman_active": false, "kinetic_energy": "F 96%"}, {"frequency_cm-1": 168, "symmetry": "Eg", "relative_intensity": null, "raman_active": true, "kinetic_energy": "F 100%"}, {"frequency_cm-1": 170, "symmetry": "B2u", "relative_intensity": null, "raman_active": false, "kinetic_energy": "F 100%"}, {"frequency_cm-1": 210, "symmetry": "Eu (⊥ c)", "relative_intensity": 100, "raman_active": false, "kinetic_energy": "F 78%, Ni 16%"}, {"frequency_cm-1": 233, "symmetry": "Eu (⊥ c)", "relative_intensity": 3, "raman_active": false, "kinetic_energy": "F 72%, Ni 25%"}, {"frequency_cm-1": 236, "symmetry": "B1g", "relative_intensity": null, "raman_active": true, "kinetic_energy": "F 100%"}, {"frequency_cm-1": 249, "symmetry": "A2u (∥ c)", "relative_intensity": 19, "raman_active": false, "kinetic_energy": "F 71%, Ni 29%"}, {"frequency_cm-1": 291, "symmetry": "Eg", "relative_intensity": null, "raman_active": true, "kinetic_energy": "F 99%"}, {"frequency_cm-1": 323, "symmetry": "A2u (∥ c)", "relative_intensity": 31, "raman_active": false, "kinetic_energy": "F 93%"}, {"frequency_cm-1": 414, "symmetry": "Eu (⊥ c)", "relative_intensity": 42, "raman_active": false, "kinetic_energy": "F 86%", "motion": "stretches Ni–F"}, {"frequency_cm-1": 433, "symmetry": "A1g", "relative_intensity": null, "raman_active": true, "kinetic_energy": "F 99%", "motion": "stretches Ni–F"}, {"frequency_cm-1": 490, "symmetry": "A2u (∥ c)", "relative_intensity": 16, "raman_active": false, "kinetic_energy": "F 65%, Ni 34%", "motion": "stretches Ni–F"}]}, "ground_state": {"method": "r²SCAN+U", "program": "dft", "energy_above_hull_meV_per_atom": 6, "magnetic_order": "antiferromagnetic"}, "notes_on_the_results": {"notes": ["The Born charges, as means over directions and each element's atoms, are 2.69 for Ba, 2.10 for Ni and −1.25 for F. A line's dipole needn't follow from the mean Born charges, since their principal values run from −1.73 to −0.88 for F.", "The remaining notes are on the crystal's structure and ground state.", "The crystal lies 6 meV per atom above another structure of this formula, one from our own calculations in space group P-3m1."]}, "run_times": {"this_property": ["r²SCAN+U finite-difference Γ-point phonons with their ground state (18 atoms, 36 k-points, spin-polarised): 11 min on 16 vCPUs (AMD EPYC).", "r²SCAN+U single point with Berry-phase polarisation, 6 runs (18 atoms, 4×4×4 k-mesh, spin-polarised): 96 s to 3.4 min each on 4 vCPUs (AMD EPYC), summing to 13 min.", "r²SCAN+U single point with Berry-phase polarisation, 7 runs (18 atoms, 4×4×4 k-mesh, spin-polarised): 48 to 84 s each on 16 vCPUs (AMD EPYC), summing to 7.3 min.", "HSE06 single point (18 atoms, 15 k-points, spin-polarised): 19 s on 16 vCPUs (AMD EPYC).", "HSE06 DFPT permittivity and Born charges with their ground state (18 atoms, 15 k-points, spin-polarised): 5.8 min on 32 vCPUs (AMD EPYC).", "Together these used 9.1 vCPU-hours."]}}